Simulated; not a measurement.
{"formula": "HfAu2", "space_group": "I4/mmm", "property": "plasma frequency and Fermi velocity", "method": {"name": "r²SCAN", "program": "The DFT code and BoltzTraP2 26.3.1", "known_error": "In our tests on 28 metals, its plasma frequencies missed the measured ones by 13% in the median and were mostly too high, most of all in the magnets Fe and FeSn, at 1.7 and 2.6 times the measured."}, "notes": ["BoltzTraP2 interpolated the bands from 338 irreducible k-points. The sums over the Fermi surface are at 300 K, without spin–orbit coupling. The plasma frequency is Drude's, unscreened. All electrons are taken to have one mean free path λ, which isn't calculated. Correlations that make electrons heavier are left out.", "These are the figures of the magnetic order that is given, and can change much with that order."], "caution": "The crystal's structure or ground state is in some doubt; see the notes after the results.", "values": {"plasma_frequency_eV": 3.26, "rms_fermi_velocity_1e5_m_per_s": 4.59, "resistivity_times_mean_free_path_1e-16_ohm_m2": 24.3, "lowest_plasma_frequency_eV": 2.88, "highest_plasma_frequency_eV": 3.43, "resistivity_times_mean_free_path_along_best_axis_1e-16_ohm_m2": 21.8, "resistivity_times_mean_free_path_along_worst_axis_1e-16_ohm_m2": 31.8, "spin_polarisation_of_current_percent": -17}, "structure": {"cell": {"a": 3.553, "c": 8.722}, "sites": [["Hf", "2a", 0, 0, 0], ["Au", "4e", 0, 0, 0.3325]], "relaxed_in": "r²SCAN", "starting_structure": "a calculated one from the Materials Project"}, "ground_state": {"method": "r²SCAN", "program": "dft", "energy_above_hull_meV_per_atom": 0, "magnetic_order": "ferromagnetic", "kind_of_order_is_decided_in_this_method": false}, "notes_on_the_results": {"notes": ["The plasma frequency is 3.43 eV in the ab plane and 2.88 along c, with a root mean square of 3.26.", "The resistivity times λ is 21.8 × 10⁻¹⁶ Ω m² in the ab plane and 31.8 along c, with a harmonic mean of 24.3.", "The mean plasma frequency is 2.10 eV for the majority spin and 2.49 eV for the minority spin, which add in squares. In these sums the two spins have 0.22 and 0.13 states per eV and atom, with root-mean-square velocities of 3.71 and 5.81 × 10⁵ m/s. With one relaxation time, the current's spin polarisation is 17%, in favour of the minority spin.", "The remaining notes are on the crystal's structure and ground state.", "The magnetic order is undecided, since the lowest states are too close to rank with confidence. DFT often gives a metal weak moments that the real one lacks, so this one's may not be real."]}, "run_times": {"this_property": ["r²SCAN single point with band energies (3 atoms, 4,000 k-points, bands at 153 k-points, spin-polarised): 74 s on 4 vCPUs (AMD EPYC).", "r²SCAN single point with band energies, 2 runs (3 atoms, 4,000 k-points, spin-polarised): 15 s (bands at 320 k-points) and 16 s (bands at 338 k-points) on 16 vCPUs (AMD EPYC).", "BoltzTraP2, band interpolation and Boltzmann transport, 2 runs (3 atoms, 6 bands): 11 s (153 irreducible k-points) and 11 s (338 irreducible k-points) on 4 vCPUs (Intel Xeon).", "Together these used 15 vCPU-minutes."]}}